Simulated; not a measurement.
{"formula": "Sr4Al6WO16", "space_group": "I-43m", "property": "Seebeck coefficient against doping and temperature", "of": {"carriers": "electrons"}, "method": {"name": "Boltzmann equation at a constant relaxation time, on r²SCAN's bands with spin–orbit coupling", "program": "The DFT code and BoltzTraP2 26.3.1"}, "notes": ["BoltzTraP2 interpolated the bands from 20 k-points that symmetry leaves distinct, and misses further points near the edges by about 2 meV.", "Each mass is that of one parabolic band with as many electrons and the same conductivity or Seebeck coefficient.", "While one sign of carrier conducts, the coefficient depends on how the relaxation time changes with energy, and not on its length. The second set of values has scattering in proportion to the density of states, which in doped crystals missed measurements by more, nearly always falling short, and sometimes had the wrong sign.", "The highest power factor is sought among the dopings of 10¹⁷ to 10²¹ per cm³ that give the coefficient the carriers' own sign, and leave the Fermi level within 0.5 eV of the gap.", "Doping only moves the Fermi level in the static crystal's bands, which is crude at 10²¹ per cm³. Phonon drag and polarons are left out, and whether the crystal can be so doped or so heated isn't calculated.", "The remaining notes are on the crystal's structure and ground state.", "In a wide-gap oxide of Ti, V, Nb, Ta, Mo or W, the gap in r²SCAN is typically 0 to 15% below the measured edge of absorption, by our tests."], "caution": "Some of these results are doubtful; see the notes after them.", "structure": {"cell": {"a": 9.533}, "sites": [["Sr", "8c", 0.2469, 0.2469, 0.2469], ["Al", "12d", 0.25, 0.5, 0], ["W", "2a", 0, 0, 0], ["O", "8c", 0.3927, 0.3927, 0.3927], ["O", "24g", 0.1583, 0.1583, 0.4965]], "relaxed_in": "r²SCAN", "starting_structure": "a calculated one from the Materials Project"}, "values": {"net_doping_per_cm3": [1e+18, 1e+19, 1e+20, 1e+21], "seebeck_coefficient_microvolt_per_K": {"300 K": [-419, -227, -77, null], "600 K": [-510, -314, -136, -14], "900 K": [-563, -366, -179, -44]}, "seebeck_coefficient_with_scattering_by_density_of_states_microvolt_per_K": {"300 K": [-369, -182, -50, null], "600 K": [-459, -265, -96, 36], "900 K": [-513, -316, -134, 9]}, "conductivity_over_relaxation_time_1e18_per_ohm_m_s": {"300 K": [0.049, 0.49, 4.6, null], "600 K": [0.047, 0.47, 4.5, 21], "900 K": [0.042, 0.42, 3.9, 18]}, "fermi_level_above_the_conduction_band_bottom_eV": {"300 K": [-0.06, 0.01, 0.13, null], "600 K": [-0.18, -0.05, 0.11, 0.44], "900 K": [-0.32, -0.14, 0.07, 0.38]}, "conductivity_mass_in_electron_masses": {"300 K": [0.57, 0.58, 0.61, null], "600 K": [0.6, 0.6, 0.63, 1.3], "900 K": [0.66, 0.67, 0.71, 1.6]}, "seebeck_mass_in_electron_masses": {"300 K": [0.56, 0.56, 0.58, null], "600 K": [0.57, 0.57, 0.57, 0.23], "900 K": [0.57, 0.57, 0.57, 0.5]}, "highest_power_factor_over_relaxation_time_1e10_W_per_m_K2_s": {"300 K": 3.0, "600 K": 8.3, "900 K": 13}, "doping_at_that_power_factor_per_cm3": {"300 K": 4e+19, "600 K": 9e+19, "900 K": 1e+20}, "seebeck_coefficient_at_that_power_factor_microvolt_per_K": {"300 K": -129, "600 K": -141, "900 K": -160}, "gap_of_these_bands_eV": 4.16}, "ground_state": {"method": "r²SCAN", "program": "dft", "energy_above_hull_meV_per_atom": 22, "magnetic_order": "none"}, "notes_on_the_results": {"notes": ["The bands have a gap of 4.16 eV, against a gap of 4.16 eV without spin–orbit coupling.", "Within 0.3 eV of their bottom, the conduction bands have minima at Γ (one valley).", "A null Seebeck coefficient at one doping is where the Fermi level would lie over 0.5 eV beyond the gap, which wasn't calculated."], "on_the_method": {"known_error": "In our only tests with gaps over 1 eV in r²SCAN, on three oxides and TiCoSb, whose gaps reach 2.2 eV, it fell short of all 14 measured coefficients, typically by a third."}}, "run_times": {"this_property": ["r²SCAN+SOC single point with band energies, 3 runs (27 atoms, 3×3×3 k-mesh): from 18 s (bands at 2 k-points) to 64 s (bands at 28 k-points) on 16 vCPUs (AMD EPYC), summing to 1.9 min.", "BoltzTraP2, band interpolation and Boltzmann transport (27 atoms, 34 bands, 20 irreducible k-points): 11 s on 4 vCPUs (AMD EPYC).", "BoltzTraP2, band interpolation and search for valleys (27 atoms, 34 bands, 20 irreducible k-points): 3 s on 4 vCPUs (AMD EPYC).", "Together these used 31 vCPU-minutes."]}}